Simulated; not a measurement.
{"formula": "C38H32Cl4Si2", "space_group": "P-1", "property": "refractive index and optical absorption", "method": {"name": "r²SCAN+rVV10 by independent particles, moved to HSE06's gap, without excitons, local fields, phonons or spin–orbit coupling", "program": "dft", "known_error": "In our tests on three crystals of molecules or rare-gas atoms the refractive index was 6 to 9% too high, partly because their relaxed cells are denser than the measured ones."}, "notes": ["Local fields, which are strong in a molecule or a molecular ion, would lower the index most along its bonds, and can halve the birefringence.", "The onsets rest on HSE06's gap, which is too narrow in such crystals, and leave out excitons, which lower a real edge and so take back much of that error, or reverse it. In our two tests, that gap lay 0.3 and 0.4 eV above the measured edge of absorption.", "Coordinates of k are in the reciprocal axes of the conventional cell.", "The remaining notes are on the crystal's structure and ground state.", "In a crystal of molecules, the gap in r²SCAN+rVV10 was typically 35 to 45% narrower than by G₀W₀ in our tests."], "values": {"refractive_index_at_long_wavelengths": 1.78, "electronic_permittivity": 3.16, "refractive_index_at_589_nm": 1.82, "refractive_index_at_589_nm_by_polarisation": {"at 26° from a": 1.64, "at 14° from b": 1.84, "perpendicular to the ab plane": 1.98}, "birefringence_at_long_wavelengths": 0.31, "birefringence_at_589_nm": 0.343, "abbe_number": 23, "onset_of_direct_absorption_at_1_per_μm_eV": 4.31, "onset_above_band_gap_eV": 0.21, "onset_of_direct_absorption_at_10_per_μm_eV": 4.79, "direct_absorption_at_589_nm_per_μm": 0, "efficiency_of_an_ideal_solar_cell_0.5_μm_thick_by_direct_absorption_percent": 0.0}, "structure": {"cell": {"a": 7.49, "b": 9.922, "c": 12.606, "alpha": 111.08, "beta": 99.19, "gamma": 102.47}, "sites": [["Si", "2i", 0.118, 0.2587, 0.03], ["C", "2i", 0.0166, 0.0869, 0.7646], ["C", "2i", 0.0234, 0.9667, 0.3624], ["C", "2i", 0.0557, 0.1407, 0.8714], ["C", "2i", 0.0893, 0.2318, 0.3658], ["C", "2i", 0.097, 0.1384, 0.4249], ["C", "2i", 0.105, 0.7549, 0.9203], ["C", "2i", 0.1511, 0.388, 0.4287], ["C", "2i", 0.1667, 0.1986, 0.5473], ["C", "2i", 0.169, 0.902, 0.41], ["C", "2i", 0.1775, 0.0925, 0.6066], ["C", "2i", 0.2172, 0.4508, 0.5505], ["C", "2i", 0.2224, 0.3553, 0.6082], ["C", "2i", 0.2227, 0.7835, 0.3379], ["C", "2i", 0.2294, 0.4542, 0.0438], ["C", "2i", 0.2391, 0.9635, 0.5325], ["C", "2i", 0.2909, 0.198, 0.1123], ["C", "2i", 0.3465, 0.7234, 0.3877], ["C", "2i", 0.3597, 0.8988, 0.5801], ["C", "2i", 0.4146, 0.7799, 0.509], ["H", "2i", 0.034, 0.1817, 0.2711], ["H", "2i", 0.0812, 0.6693, 0.8314], ["H", "2i", 0.1447, 0.462, 0.3835], ["H", "2i", 0.1617, 0.8659, 0.9199], ["H", "2i", 0.1395, 0.4845, -0.0155], ["H", "2i", 0.1673, 0.7391, 0.2434], ["H", "2i", 0.2139, 0.7375, 0.9786], ["H", "2i", 0.2271, 0.0878, 0.1119], ["H", "2i", 0.2612, 0.5722, 0.6009], ["H", "2i", 0.2583, 0.5388, 0.1336], ["H", "2i", 0.2807, 0.1532, 0.6918], ["H", "2i", 0.3447, 0.2792, 0.2044], ["H", "2i", 0.3642, 0.46, 0.0202], ["H", "2i", 0.3907, 0.6318, 0.332], ["H", "2i", 0.4129, 0.1919, 0.0753], ["H", "2i", 0.4897, 0.2666, 0.4511], ["Cl", "2i", 0.2977, 0.4364, 0.7612], ["Cl", "2i", 0.4415, 0.9628, 0.7318]], "relaxed_in": "r²SCAN+rVV10", "starting_structure": "a measured one from the Crystallography Open Database"}, "ground_state": {"method": "r²SCAN+rVV10", "program": "dft", "energy_above_hull_meV_per_atom": 235, "magnetic_order": "none"}, "notes_on_the_results": {"notes": ["Every transition is moved up by 0.73 eV, which makes the least direct gap 4.18 eV, as in HSE06. The band gap in HSE06 is 4.09 eV, and without phonons nothing is absorbed between the two.", "The transition across r²SCAN+rVV10's least direct gap, at the zone-boundary point k = (0, 0.5, −0.5), is forbidden or nearly so: its Kane energy 2|p|²/m is under 0.01 eV. The first transition at that point whose mean Kane energy is 1 eV or more lies 0.32 eV higher.", "Some polarisation reaches 1 per μm at 4.28 eV, and at 4.85 eV all of them do, a spread of 0.57 eV. The first polarisation lies at 37° from a and the last at 34° from c, 76° apart.", "Up to 11 eV, the mean ε₂, smoothed by 0.1 eV, has peaks of 4.0 at 5.6 eV and 3.6 at 6.1 eV."]}, "run_times": {"this_property": ["HSE06 single point with band energies (76 atoms, 12 k-points, bands at 7 k-points): 40 s on 32 vCPUs (AMD EPYC).", "r²SCAN+rVV10 single point with independent-particle optics (76 atoms, 24 k-points, 12-point k-mesh for the optics, 303 bands, k·p interpolation between the k-points): 95 s on 16 vCPUs (Intel Xeon).", "r²SCAN+rVV10 single point with independent-particle optics (76 atoms, 24 k-points, 1 k-point for the optics, 109 empty bands): 57 s on 16 vCPUs (Intel Xeon).", "Together these used 62 vCPU-minutes."]}}